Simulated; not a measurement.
{"formula": "NaAgZn2Br6", "space_group": "C2/c", "property": "refractive index and optical absorption", "method": {"name": "r²SCAN+rVV10 by independent particles, moved to HSE06's gap, without excitons, local fields, phonons or spin–orbit coupling", "program": "dft", "known_error": "In our tests on 54 crystals with direct gaps over 1.2 eV, it missed the refractive index measured below the gap by 3% on average, while Abbe numbers were about a quarter too high, and absorption near the edge was often only half the measured."}, "notes": ["The onsets share the error of HSE06's gap. In our tests on 80 compounds of Cu or Ag, HSE06 missed the measured gap by 0.35 eV on average, and was usually too narrow.", "The remaining notes are on the crystal's structure and ground state.", "r²SCAN+rVV10 puts Cu's and Ag's filled d levels too high, so such a compound's gap is typically 1 to 2 eV too narrow, and can close."], "values": {"refractive_index_at_long_wavelengths": 1.88, "electronic_permittivity": 3.54, "refractive_index_at_589_nm": 1.93, "refractive_index_at_589_nm_by_polarisation": {"at 9° from c": 1.91, "along b": 1.93, "nearly perpendicular to the bc plane": 1.94}, "birefringence_at_long_wavelengths": 0.024, "birefringence_at_589_nm": 0.029, "abbe_number": 27, "onset_of_direct_absorption_at_1_per_μm_eV": 4.16, "onset_above_band_gap_eV": 0.67, "onset_of_direct_absorption_at_10_per_μm_eV": 4.86, "direct_absorption_at_589_nm_per_μm": 0, "efficiency_of_an_ideal_solar_cell_0.5_μm_thick_by_direct_absorption_percent": 0.1}, "structure": {"cell": {"a": 13.362, "b": 12.137, "c": 6.987, "beta": 102}, "sites": [["Na", "4e", 0, 0.2308, 0.25], ["Ag", "4e", 0, 0.6033, 0.25], ["Zn", "8f", 0.2004, 0.0883, 0.7899], ["Br", "8f", 0.1171, 0.4188, 0.1359], ["Br", "8f", 0.1353, 0.2517, 0.6256], ["Br", "8f", 0.1326, 0.0724, 0.0904]], "relaxed_in": "r²SCAN+rVV10", "starting_structure": "a calculated one from the Alexandria database"}, "ground_state": {"method": "r²SCAN+rVV10", "program": "dft", "energy_above_hull_meV_per_atom": 21, "magnetic_order": "none"}, "notes_on_the_results": {"notes": ["Every transition is moved up by 0.87 eV, which makes the least direct gap 3.58 eV, as in HSE06. The band gap in HSE06 is 3.49 eV, and without phonons nothing is absorbed between the two.", "The transition across r²SCAN+rVV10's least direct gap, at Γ, is forbidden or nearly so: its Kane energy 2|p|²/m is under 0.01 eV. The first transition at that point whose mean Kane energy is 1 eV or more lies 0.89 eV higher.", "Direct absorption that is under 1 per μm, but can still matter in a thick piece, begins at the least direct gap of 3.58 eV.", "Some polarisation reaches 1 per μm at 3.96 eV, and at 4.24 eV all of them do, a spread of 0.27 eV. The first polarisation lies at 20° from a and the last along b, 90° apart.", "Up to 11 eV, the mean ε₂, smoothed by 0.1 eV, has a peak of 4.8 at 10.5 eV."]}, "run_times": {"this_property": ["HSE06 single point with band energies (20 atoms, 24 k-points, bands at 4 k-points): 18 s on 32 vCPUs (AMD EPYC).", "r²SCAN+rVV10 single point with independent-particle optics (20 atoms, 30 k-points, 15-point k-mesh for the optics, 193 bands, k·p interpolation between the k-points): 59 s on 4 vCPUs (AMD EPYC).", "r²SCAN+rVV10 single point with independent-particle optics (20 atoms, 30 k-points, 1 k-point for the optics, 43 empty bands): 23 s on 16 vCPUs (Intel Xeon).", "Together these used 20 vCPU-minutes."]}}